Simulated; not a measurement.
{"formula": "RhSb3", "space_group": "Im-3", "property": "the elastic constants, and the bulk, shear and Young's moduli", "method": {"name": "small strains, starting from the crystal as relaxed in LAK", "program": "VASP 6.6.1", "run_in": "LAK", "as_run": ["VASP strained the relaxed crystal, in LAK."], "in_general": "The cell is strained slightly along each independent direction, its atoms are relaxed, and the elastic constants are read from the stresses, in the ground state's own method and magnetic order. The moduli are Hill's means for a dense polycrystal at 0 K. They say how a perfect crystal gives at first, and nothing of when it yields or breaks. Our DFT code, VASP or ABINIT gives the forces and stresses, and our own scripts fit the constants to them. Outside our DFT code they also relax the atoms, and they correct VASP's stress for its cutoff."}, "notes": ["VASP strained the relaxed crystal, in LAK."], "values": {"bulk_modulus_in_GPa": 80, "shear_modulus_in_GPa": 52, "Young's_modulus_in_GPa": 128}, "structure": {"cell": {"a": 9.498}, "sites": [["Rh", "8c", 0.25, 0.25, 0.25], ["Sb", "24g", 0, 0.1537, 0.3403]], "relaxed_in": "LAK", "starting_structure": "a measured one from the Crystallography Open Database"}, "notes_on_the_results": {"notes": ["Elastic constants in GPa (atoms relaxed under strains of about 2%): C₁₁ = 159, C₁₂ = 40.3, C₄₄ = 47.4.", "A polycrystal, by Hill's mean: bulk modulus 79.7 GPa, shear modulus 51.8 GPa, Young's modulus 128 GPa, Poisson's ratio 0.23."]}, "run_times": {"this_calculation": ["The learned potential PET-OMat, finite-difference Hessian to precondition DFT's relaxation, 2 runs (16 atoms): 10 s each on 4 vCPUs (AMD EPYC).", "VASP, LAK relaxation in a fixed cell for the elastic constants, 2 runs (16 atoms, 7×7×7 k-mesh): 88 min (6 steps) and 2.6 h (5 steps) on 32 vCPUs (AMD EPYC).", "Together these used 132 vCPU-hours."]}}